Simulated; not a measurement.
{"formula": "C4H12N2S2Zn", "space_group": "C2/c", "property": "orbital make-up of the electronic states", "method": {"name": "r²SCAN+rVV10, with Löwdin's projections of the states", "program": "our DFT code", "known_error": "In our tests on 61 crystals, our DFT code and VASP agreed within 0.05 eV on a centre and 1 point on a share nine times in ten, but another choice of orbitals often changes a share by 10 to 60% of itself, and typically moves a centre by 0.1 eV, or by 0.3 for an early metal's d and 0.7 for a metal's p."}, "notes": ["Our DFT code projects the states on free atoms' orbitals, made orthogonal by Löwdin's method, and our own script averages over energy, so counts and shares are approximate.", "A shell's centre is the mean energy of the middle 80% of its filled states, over all its element's atoms, and its marks are the means around their 10% and 90% points. Its count includes its share of the bonds, so a formally empty shell has one too.", "What a shell has below the lowest energy that is counted, as in the 2s bands of N, O and F, is left out, so its count can be short.", "In our tests against measurement (in arXiv:1505.05245 and arXiv:2007.11150), r²SCAN put the d states of Zn and Cd 1.6 to 3.2 eV too high.", "Energies are from the valence-band top, and states are counted down to −12 eV, or −17 for Zn 3d. A shell may have gaps between its marks, so its centre is a mean and needn't be a level. Weight in a distant band can pull a mark far out, and the centre too.", "The shares of the highest filled and the lowest empty state are means over any states that are degenerate with them. Those within 0.3 eV can differ, since a flatter band nearby can outweigh that state.", "The remaining notes are on the crystal's structure and ground state.", "In a crystal of molecules, the gap in r²SCAN+rVV10 was typically 35 to 45% narrower than by G₀W₀ in our tests."], "caution": "Some of these results are doubtful; see the notes after them.", "values": {"filled_shells": {"N 2p": {"electrons_per_atom": 4.1, "centre_eV": -5.67, "lower_mark_eV": -8.4, "upper_mark_eV": -1.7}, "H 1s": {"electrons_per_atom": 0.6, "centre_eV": -5.92, "lower_mark_eV": -9.5, "upper_mark_eV": -2.7}, "Zn 3d": {"electrons_per_atom": 10.0, "centre_eV": -5.4, "lower_mark_eV": -6.1, "upper_mark_eV": -4.3}, "C 2p": {"electrons_per_atom": 2.9, "centre_eV": -5.53, "lower_mark_eV": -8.6, "upper_mark_eV": -3.2}, "S 3p": {"electrons_per_atom": 4.6, "centre_eV": -1.54, "lower_mark_eV": -5.0, "upper_mark_eV": -0.1}}, "shares_within_0.3_eV_of_the_valence_band_top_percent": {"S 3p": 79, "N 2p": 8, "H 1s": 5, "Zn 3d": 3, "C 2p": 3, "the rest": 2}, "shares_within_0.3_eV_of_the_conduction_band_bottom_percent": {"H 1s": 29, "C 2p": 12, "S 3p": 11, "N 2p": 2, "the rest": 46}, "shares_of_the_highest_filled_state_percent": {"S 3p": 82, "N 2p": 7, "H 1s": 4, "C 2p": 4, "Zn 3d": 2, "the rest": 1}, "shares_of_the_lowest_empty_state_percent": {"H 1s": 36, "C 2p": 12, "S 3p": 6, "N 2p": 2, "the rest": 45}}, "structure": {"cell": {"a": 17.914, "b": 4.822, "c": 9.911, "beta": 107.48}, "sites": [["N", "8f", 0.0829, 0.034, 0.3799], ["H", "8f", 0.0744, 0.0935, 0.4733], ["H", "8f", 0.0833, 0.2159, 0.3257], ["H", "8f", 0.163, 0.2757, 0.9751], ["H", "8f", 0.1688, 0.0116, 0.6984], ["H", "8f", 0.2073, 0.0464, 0.4554], ["H", "8f", 0.226, 0.2969, 0.7828], ["Zn", "4e", 0, 0.7797, 0.25], ["C", "8f", 0.1599, 0.099, 0.9044], ["C", "8f", 0.1696, 0.1938, 0.7645], ["S", "8f", 0.0917, 0.4306, 0.6668]], "relaxed_in": "r²SCAN+rVV10", "starting_structure": "a measured one from the Crystallography Open Database"}, "ground_state": {"method": "r²SCAN+rVV10", "program": "our DFT code", "energy_above_hull_meV_per_atom": 107, "magnetic_order": "none"}, "notes_on_the_results": {"notes": ["The rest of the states lies in shells that aren't named, such as most elements' outer s, or in no orbital, as between the atoms. At the conduction-band bottom it is so large that the named shells are a poor description. Most metals' empty p shells aren't projected on, so their neighbours' counts and shares take in part of that weight.", "The remaining notes are on the crystal's structure and ground state.", "Its volume ends 6% smaller than in the measured structure from which it began. The calculation leaves out thermal and zero-point expansion."]}, "run_times": {"this_property": ["Our DFT code, r²SCAN+rVV10 single point with density of states (42 atoms, 108 k-points, 864-point k-mesh for the density of states): 72 s on 16 vCPUs (AMD EPYC)."]}}